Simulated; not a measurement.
{"formula": "Ga7AlO12", "space_group": "P-1", "property": "point defect", "of": {"defect": "Mg on Al's site"}, "method": {"name": "r²SCAN supercell at one k-point, searched from several starting structures in PBEsol, corrected for its size, and set against HSE06's band edges", "program": "VASP 6.6.1, with our DFT code for the band edges and the permittivity, and pydefect 0.10.1 for the correction", "known_error": "Twenty-four acceptors' levels were 0.26 eV from measured ones on average, and mostly too deep, and localised holes were up to 0.8 eV too deep; formation energies were 0.5 eV off for Schottky and Frenkel pairs, nearly all in halides, and a like calculation of neutral oxygen vacancies was 0.8 eV off."}, "notes": ["Charges from +1 to −1 were calculated, in a supercell of 120 atoms whose images lie 9.7 Å apart. There, at one mean-value k-point, away from Γ, VASP relaxed seven defect structures with PBEsol, and then, with r²SCAN, the best at each charge that the defect held. A relaxation stops, often at its first step in the second functional, once it is predicted to gain under 4 meV more in the first or 8 meV in the second, and that gain is counted. One that runs out of steps may have up to 50 meV left. The size correction (after Kumagai and Oba) uses a static permittivity of 9.6 to 12.1 by axis.", "The remaining notes are on the crystal's structure and ground state.", "The gap in r²SCAN is typically 20 to 30% too narrow, by our tests."], "caution": "Some of these results are doubtful; see the notes after them.", "values": {"host_band_gap_eV": 4.38, "stable_charges": [0, -1], "further_charges_may_be_stable": true, "transition_levels": [{"charges": "0/-1", "above_valence_band_eV": 1.25, "below_conduction_band_eV": 3.13, "kind": "hole localised at the defect"}], "formation_energy_with_fermi_level_at_valence_band_top_eV": {"0": 2.04, "-1": 3.29}, "formation_energy_with_fermi_level_in_mid_gap_eV": 1.1, "growth_for_these_energies": {"favours_the_defect": "most", "chemical_potentials_from_elements_at_0_K_eV": {"Mg": -5.29, "Al": -6.62}, "in_equilibrium_with": ["O₂ gas at 1000 K and 1 bar", "solid Ga₂O₃ from the Materials Project", "solid MgGaAlO₄ from OQMD"]}, "unpaired_electrons": {"0": 1, "-1": 0}, "capture_of_a_carrier": {"charge_before": 0, "captures": "electron", "zero_phonon_line_eV": 3.13, "relaxation_energy_eV": 1.08, "mean_phonon_energy_meV": 60, "huang_rhys_factor": 17.9, "classical_barrier_to_nonradiative_capture_eV": 0.97, "emission_peak_if_radiative_eV": 2.05, "emission_width_at_300_K_eV": 0.66}}, "structure": {"cell": {"a": 7.48, "b": 7.593, "c": 8.363, "alpha": 72.73, "beta": 75.3, "gamma": 67.4}, "sites": [["Ga", "2i", 0.0273, 0.291, 0.2881], ["Ga", "2i", 0.0935, 0.0899, 0.7048], ["Ga", "2i", 0.1635, 0.6586, 0.0444], ["Ga", "2i", 0.2259, 0.4576, 0.4614], ["Ga", "2i", 0.2768, 0.0415, 0.0368], ["Ga", "2i", 0.3427, 0.8434, 0.4545], ["Ga", "2i", 0.4102, 0.4113, 0.7969], ["Al", "2i", 0.4709, 0.21, 0.2102], ["O", "2i", 0.0376, 0.3103, 0.5267], ["O", "2i", 0.0516, 0.276, 0.0557], ["O", "2i", 0.1235, 0.8831, 0.618], ["O", "2i", 0.1249, 0.8677, 0.1315], ["O", "2i", 0.197, 0.4721, 0.6954], ["O", "2i", 0.2207, 0.4358, 0.2195], ["O", "2i", 0.2924, 0.0622, 0.2753], ["O", "2i", 0.3099, 0.0189, 0.8047], ["O", "2i", 0.3752, 0.6338, 0.3697], ["O", "2i", 0.3802, 0.6229, 0.878], ["O", "2i", 0.4496, 0.2231, 0.4359], ["O", "2i", 0.4619, 0.1936, 0.9779]], "relaxed_in": "r²SCAN", "starting_structure": "an ordered model of a disordered alloy, made by putting other elements into a structure from the Materials Project or the Crystallography Open Database and relaxing it with the learned potential PET-OMat"}, "ground_state": {"method": "r²SCAN", "program": "our DFT code", "energy_above_hull_meV_per_atom": 2, "magnetic_order": "none"}, "notes_on_the_results": {"notes": ["Aligned by the mean electrostatic potential, HSE06's valence-band top lies 0.85 eV below r²SCAN's, and its conduction-band bottom 0.31 eV above r²SCAN's, whose gap is 3.21 eV with the supercell's settings. Unless it is said below, a deep level stays put while those edges move, so its depth changes by that edge's shift.", "At the level (0/−1) the hole is localised on a single O (one with 2 Ga and 1 Mg neighbours). Its energy is taken from the orbital that it empties, in the distorted cell with that orbital filled, since r²SCAN would spread it out, and moves with the valence-band top from r²SCAN to HSE06. It isn't known whether the defect can turn positive, since no starting structure put a second hole into the first one's distortion.", "At a charge of −1, it has 6 O at 1.97 to 2.12 Å, where Al had 6 O at 1.87 to 2.00 Å. At a charge of 0 the defect has the localised hole. 70% of its orbital is on one O, with 13% on another O nearby. The first O's 2 bonds to Ga, of 1.81 Å, lengthen by 0.10 Å, and its bond to Mg, of 1.97 Å, lengthens by 0.12 Å.", "These energies put the crystal 2 meV per atom above its competing phases of other formulas, which is within the functional's error, so it is taken as level with them, which narrows the chemical potentials' range or fixes them.", "At a charge of 0 the defect can capture an electron from the conduction-band bottom, which frees 3.13 eV. The atoms then move, by 2.1 amu^½ Å in mass-weighted distance, and give 1.08 eV to phonons, so the emission peaks at 2.05 eV. Of that relaxation, 0.31 eV is the correction for the cell's size, mostly for the ions' polarisation beyond it. The motion and its forces are only those within the cell. By the forces that set off that motion, the phonons' mean energy is 60 meV, and so the Huang–Rhys factor is 18. That makes the band 0.60 eV wide at half its height in the cold, and 0.66 eV at 300 K. The two states' parabolas cross 0.97 eV up, which is the classical barrier to capture without light. Any error in HSE06's gap passes into these energies. Stiff modes rule the phonons' mean energy, so the Huang–Rhys factor is a lower bound. In our tests in GaN, this method's emission peaks were 0.15 to 0.9 eV too low.", "By this method a hole also traps itself in the perfect crystal, by 0.63 eV, so no more than the rest of its depth binds it to the defect.", "With the Fermi level at the valence-band top, the formation energy is 3.06 eV at a charge of +1. By these runs that charge is never stable, and in a larger cell the defect may not keep it.", "O₂ is taken as no richer than at 1000 K and 1 bar, and all else is at 0 K. With the Fermi level less than 1.08 eV below the conduction-band bottom its energy is below zero, so it would form until it had pushed the Fermi level back.", "Only the nearest neighbours are listed, so longer bonds may be left out. HSE06 often makes so wide a gap too narrow, by a few tenths of an eV or, in the widest, by over 2 eV, so levels may lie further from one edge or both than is given, and one just inside the true gap may be missed. The edges' error also passes into the formation energies of charged states, and of those with a shallow or localised carrier."]}, "run_times": {"this_property": ["Our DFT code, r²SCAN single point (40 atoms, 3×3×3 k-mesh): 16 s on 4 vCPUs (AMD EPYC 9R45).", "Our DFT code, HSE06 single point with band energies (40 atoms, 18 k-points, bands at 1 k-point): 4.1 min on 16 vCPUs (AMD EPYC).", "Our DFT code, r²SCAN single point with band energies (40 atoms, 48 k-points, bands at 4 k-points): 19 s on 16 vCPUs (AMD EPYC).", "Our DFT code, r²SCAN DFPT Γ-point phonons, permittivity and Born charges with their ground state (40 atoms, 3×3×3 k-mesh, further k-points of its own for the field's response): 4.3 min on 16 vCPUs (AMD EPYC).", "pydefect, finite-size charge corrections, 15 runs: 1 to 6 s each on 4 vCPUs (AMD EPYC), summing to 45 s.", "Its runs, timed or not, include those on the perfect crystal, and any on an element, but not those behind its hull of competing phases."]}}